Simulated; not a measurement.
{"formula": "NbSe2S", "space_group": "P2_1/m", "property": "relaxed structure and formation energy", "method": {"name": "r²SCAN+rVV10", "program": "dft", "known_error": "On layered crystals in our tests, it missed measured formation enthalpies by 0.08 eV per atom and volumes by 1.9% on average. Its competing phases and elements may have used any of our builds. Put on one zero, their energies agreed within 0.13 meV per atom in nine of ten, but about one magnetic run in fifty ended in another state."}, "notes": ["A learned potential took the relaxation's first steps, and DFT finished it. No distortion of lower symmetry was looked for, except any that an order of spins or orbitals brings, so the crystal may be unstable against one.", "The hull is built from a list of measured and predicted phases of these elements, in the same method. Most of those were relaxed by a learned potential and then loosely by DFT, which in a few left the potential's cell as it was.", "In our tests the cohesive energies of 22 transition metals missed by 0.4 eV per atom on average, and a compound carries its elements' errors in proportion.", "The states at the Fermi level are averaged over about 0.1 eV.", "A label such as Se1 counts that element's sites, in the structure's order.", "The formation energy is relative to bcc Nb, trigonal Se and orthorhombic S₈.", "Our list of phases has no other structure of this formula, so none was compared."], "values": {"formation_energy_eV_per_atom": -0.841, "energy_above_hull_meV_per_atom": 21, "cohesive_energy_eV_per_atom": 4.65, "band_gap_eV": 0.0, "states_at_fermi_level_per_eV_per_atom": 0.29, "unenhanced_sommerfeld_coefficient_mJ_per_K2_per_mol_of_atoms": 0.69, "density_g_per_cm3": 5.77, "volume_Å3_per_atom": 20.36, "magnetic_order": "none", "dimensions_of_bonding": 2, "is_polar": false, "nearest_neighbours_Å": {"Se–Se": 2.49, "Nb–S": 2.52}, "neighbours": {"Nb": "4 S (2 at 2.52 and 2 at 2.76 Å) and 4 Se at 2.65 Å", "Se1": "2 Se at 2.49 and 2.67 Å and 2 Nb at 2.65 Å", "Se2": "2 Se at 2.49 and 2.67 Å and 2 Nb at 2.65 Å", "S": "4 Nb (2 at 2.52 and 2 at 2.76 Å)"}, "shortest_distances_of_other_pairs_Å": {"Nb–Nb": 3.43}, "lowest_mixture_of_other_formulas": [{"formula": "Nb2Se9", "space_group": "P-1", "share_of_atoms": 0.458, "formation_energy_eV_per_atom": -0.589, "structure_is_from": "the Materials Project"}, {"formula": "NbS2", "space_group": "P6_3/mmc", "share_of_atoms": 0.375, "formation_energy_eV_per_atom": -1.225, "structure_is_from": "the Materials Project"}, {"formula": "NbSe3", "space_group": "P2_1/m", "share_of_atoms": 0.167, "formation_energy_eV_per_atom": -0.801, "structure_is_from": "the Materials Project"}], "energy_above_that_mixture_meV_per_atom": 21}, "structure": {"cell": {"a": 5.168, "b": 3.43, "c": 9.28, "beta": 98.08}, "sites": [["Nb", "2e", 0.2116, 0.25, 0.3468], ["Se", "2e", 0.0735, 0.25, 0.8259], ["Se", "2e", 0.5913, 0.25, 0.8269], ["S", "2e", 0.7379, 0.25, 0.4521]], "relaxed_in": "r²SCAN+rVV10", "before_relaxation": {"source": "a calculated one from the Open Quantum Materials Database", "space_group": "P2_1/m", "cell": {"a": 5.22, "b": 3.446, "c": 9.556, "beta": 97.42}, "sites": [["Nb", "2e", 0.2156, 0.25, 0.3502], ["Se", "2e", 0.0671, 0.25, 0.8174], ["Se", "2e", 0.5828, 0.25, 0.8187], ["S", "2e", 0.7388, 0.25, 0.4531]]}}, "notes_on_the_results": {"notes": ["Through its 4 Se and 4 S, Nb shares faces with 2 Nb, edges with 4 Nb, and corners with 2 Nb.", "The strongest bonds, judged by their lengths, form layers, and the shortest contact between those is Se–Se at 3.83 Å.", "No lower state came from starting with parallel or opposed spins. The first, coarse run had moments, which died in the relaxation."]}, "run_times": {"relaxation_and_ground_state": ["The learned potential PET-MAD, first guess at the structure, which DFT may not use (8 atoms): 13 s on 4 vCPUs (AMD EPYC).", "r²SCAN+rVV10 single point, 5 runs (8 atoms): from 10 s (210 k-points, light settings) to 14 s (60 k-points, spin-polarised) on 4 vCPUs (AMD EPYC), summing to 57 s.", "r²SCAN+rVV10 single point, 8 runs (spin-polarised, light settings): from 7 s (8 atoms, 210 k-points) to 13 s (16 atoms, 100 k-points) on 16 vCPUs (AMD EPYC), summing to 81 s.", "r²SCAN+rVV10 relaxation, 3 runs (8 atoms, 9 steps): from 28 s to 40 s (both of those: 240 k-points, spin-polarised) on 16 vCPUs, summing to 1.7 min.", "r²SCAN+rVV10 single point with band energies (8 atoms, 288 k-points, bands at 393 k-points): 10 s on 16 vCPUs (AMD EPYC).", "Together these used 56 vCPU-minutes."]}}